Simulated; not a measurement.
{"formula": "C6H14ClEuN10O7", "space_group": "P-1", "property": "refractive index and optical absorption", "method": {"name": "r²SCAN+rVV10 by independent particles, moved to HSE06's gap, without excitons, local fields, phonons or spin–orbit coupling", "program": "dft", "known_error": "We have no test on magnets, and in our tests on 54 other crystals with direct gaps over 1.2 eV, it missed the refractive index measured below the gap by 3% on average."}, "notes": ["Spin–orbit coupling, which is left out, splits a partly filled f shell, and may change the gap and this spectrum markedly.", "The onsets share the error of HSE06's gap. We have no test on trivalent europium, whose empty 4f level may set the gap, and in our tests on three chalcogenides of divalent europium, whose gaps start from 4f levels, HSE06 was 1 to 1.5 eV narrower than the measured gap.", "Coordinates of k are in the reciprocal axes of the conventional cell.", "The remaining notes are on the crystal's structure and ground state.", "r²SCAN puts Eu's filled 4f levels too high, which narrows the gap of a compound of divalent Eu or closes it, and its volume can be 5% too small. It also binds trivalent Eu too weakly, by about 0.6 eV for each Eu atom beyond its usual error, in our test against measurement.", "Beside the open 4f shell of trivalent Ce, Eu or Yb, the gap in r²SCAN+rVV10 usually opens at the 4f levels, and was 4 to 8 times too narrow in our tests on five oxides.", "r²SCAN+rVV10 can choose the wrong magnetic order, or give one to a crystal that really has none."], "caution": "The crystal's structure or ground state is in some doubt; see the notes after the results.", "structure": {"cell": {"a": 9.077, "b": 10.039, "c": 9.875, "alpha": 61.51, "beta": 76.56, "gamma": 86.47}, "sites": [["Eu", "2i", 0.1516, 0.1177, 0.0344], ["C", "2i", 0.0841, 0.2303, 0.722], ["C", "2i", 0.1074, 0.2738, 0.5478], ["C", "2i", 0.2273, 0.84, 0.9235], ["C", "2i", 0.2486, 0.5204, 0.8998], ["C", "2i", 0.3604, 0.7467, 0.8997], ["C", "2i", 0.3652, 0.4093, 0.4256], ["O", "2i", 0.0011, 0.1128, 0.8217], ["O", "2i", 0.0604, 0.1096, 0.2926], ["O", "2i", 0.0968, 0.7913, 0.9402], ["O", "2i", 0.1535, 0.3067, 0.76], ["O", "2i", 0.2635, 0.9602, 0.9203], ["O", "2i", 0.3168, 0.9446, 0.2087], ["O", "2i", 0.4185, 0.1938, 0.9], ["N", "2i", 0.1663, 0.5463, 0.3874], ["N", "2i", 0.2161, 0.5877, 0.7559], ["N", "2i", 0.2125, 0.4033, 0.4485], ["N", "2i", 0.2293, 0.3731, 0.0046], ["N", "2i", 0.2876, 0.3556, 0.1263], ["N", "2i", 0.287, 0.6335, 0.3298], ["N", "2i", 0.3167, 0.5895, 0.9591], ["N", "2i", 0.3383, 0.483, 0.1019], ["N", "2i", 0.4132, 0.5551, 0.3508], ["N", "2i", 0.4495, 0.2884, 0.4741], ["H", "2i", -0.0005, 0.2993, 0.5132], ["H", "2i", 0.0459, 0.9195, 0.6512], ["H", "2i", 0.1228, 0.0698, 0.3705], ["H", "2i", 0.1518, 0.1773, 0.5319], ["H", "2i", 0.1615, 0.5179, 0.7333], ["H", "2i", 0.1873, 0.6973, 0.7126], ["H", "2i", 0.321, 0.9533, 0.3024], ["H", "2i", 0.2944, 0.8348, 0.2494], ["H", "2i", 0.4125, 0.7985, 0.7729], ["H", "2i", 0.4517, 0.292, 0.8046], ["H", "2i", 0.4445, 0.7509, 0.9605], ["H", "2i", 0.4077, 0.1867, 0.4964], ["H", "2i", 0.4717, 0.1178, 0.8763], ["H", "2i", 0.437, 0.6904, 0.5681], ["Cl", "2i", 0.2802, 0.9624, 0.5211]], "relaxed_in": "r²SCAN+rVV10", "starting_structure": "a measured one from the Crystallography Open Database"}, "values": {"refractive_index_at_long_wavelengths": 1.69, "electronic_permittivity": 2.86, "refractive_index_at_589_nm": 1.99, "refractive_index_at_589_nm_by_polarisation": {"at 40° from c": 1.75, "at 50° from c": 2.01, "at 37° from b": 2.19}, "birefringence_at_long_wavelengths": 0.155, "birefringence_at_589_nm": 0.439, "abbe_number": null, "onset_of_direct_absorption_at_1_per_μm_eV": 2.19, "onset_above_band_gap_eV": 0.0, "onset_of_direct_absorption_at_10_per_μm_eV": 2.19, "direct_absorption_at_589_nm_per_μm": 0, "efficiency_of_an_ideal_solar_cell_0.5_μm_thick_by_direct_absorption_percent": 13.2}, "ground_state": {"method": "r²SCAN+rVV10", "program": "dft", "energy_above_hull_meV_per_atom": 187, "magnetic_order": "antiferromagnetic"}, "notes_on_the_results": {"notes": ["Every transition is moved up by 2.01 eV, which makes the least direct gap 2.19 eV, as in HSE06. That is also its band gap.", "The transition across r²SCAN+rVV10's least direct gap, at the zone-boundary point k = (0, 0.5, 0), is forbidden or nearly so: its Kane energy 2|p|²/m is under 0.01 eV. No transition at that point up to 3.0 eV higher has a mean Kane energy of 1 eV. But absorption is strong just above that gap, so the transition across the least direct gap doesn't describe the edge.", "Up to 9 eV, the mean ε₂, smoothed by 0.1 eV, has peaks of 0.28 at 3.3 eV, 0.95 at 6.5 eV, 1.2 at 7.0 eV and 3.1 at 8.2 eV.", "The mean index doesn't rise from 656 nm to 486, where it is 1.81 and 1.19, so it has no Abbe number.", "Sunlight (AM1.5G) offers 10.8 mA/cm² above the band gap of 2.19 eV, of which a film 500 nm thick on a mirror, with no reflection at its front, absorbs 7.6. With only the radiative loss of a perfect absorber with that gap, a film's efficiency would be 13.2%. That is as uncertain as the absorption near the edge.", "The shift exceeds the gap that it corrects, so the strength of the absorption near the edge is uncertain. Where that absorption is strong, the index is uncertain too, even at long wavelengths. In a magnet one shift for all transitions is crude, and those within an ion's own shell, which colour many such crystals, are missing. Local fields would lower the index and the absorption most for light polarised perpendicular to its chains. r²SCAN+rVV10 misplaces the f levels of Eu, so the transitions from or to them are unreliable.", "The remaining notes are on the crystal's structure and ground state.", "Its volume ends 6% smaller than in the measured structure from which it began. The calculation leaves out thermal and zero-point expansion.", "Its Eu has a moment of about 6 μB, which marks it as trivalent, or nearly so. The real trivalent ion has no moment in its ground state, since its orbital moment, which is left out here, cancels its spin. r²SCAN+rVV10 also puts its one empty majority-spin 4f level at or just above the Fermi level, which closes any real gap or makes it far too narrow."]}, "run_times": {"this_property": ["HSE06 single point with band energies (78 atoms, 12 k-points, bands at 7 k-points, spin-polarised): 3.2 min on 32 vCPUs (AMD EPYC).", "r²SCAN+rVV10 single point with independent-particle optics (78 atoms, 60 k-points, 365 bands, k·p interpolation between the k-points, spin-polarised): 6.8 min on 16 vCPUs (AMD EPYC).", "r²SCAN+rVV10 single point with independent-particle optics (78 atoms, 60 k-points, 1 k-point for the optics, 110 empty bands, spin-polarised): 16 min on 16 vCPUs (AMD EPYC).", "Together these used 7.8 vCPU-hours."]}}